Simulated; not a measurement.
{"formula": "MnZn2Ga", "space_group": "P4/mmm", "property": "relaxed structure and formation energy", "method": {"name": "r²SCAN", "program": "dft", "known_error": "On magnetic metals in our tests, it missed measured formation enthalpies by 0.08 eV per atom and volumes by 2% on average. Its competing phases and elements may have used one too. Put on one zero, their energies agreed within 0.13 meV per atom in nine of ten, but about one magnetic run in fifty ended in another state."}, "notes": ["A learned potential took the relaxation's first steps, and DFT finished it. No distortion of lower symmetry was looked for, except any that an order of spins or orbitals brings, so the crystal may be unstable against one.", "The hull is built from a list of measured and predicted phases of these elements, in the same method. Most of those were relaxed by a learned potential and then loosely by DFT, which in a few left the potential's cell as it was.", "In our tests the cohesive energies of 22 transition metals missed by 0.4 eV per atom on average, and a compound carries its elements' errors in proportion.", "The states at the Fermi level are averaged over about 0.1 eV.", "The formation energy is relative to antiferromagnetic δ-Mn (lower in r²SCAN than its usual form), hcp Zn and α-Ga.", "Our list of phases has no other structure of this formula, so none was compared.", "r²SCAN can give a metal moments that are too large, or that the real one lacks, and can choose the wrong order."], "caution": "Some of these results are doubtful; see the notes after them.", "values": {"formation_energy_eV_per_atom": -0.128, "energy_above_hull_meV_per_atom": 0, "cohesive_energy_eV_per_atom": 2.38, "band_gap_eV": 0.0, "states_at_fermi_level_per_eV_per_atom": 0.31, "unenhanced_sommerfeld_coefficient_mJ_per_K2_per_mol_of_atoms": 0.72, "density_g_per_cm3": 7.59, "volume_Å3_per_atom": 13.98, "magnetic_order": "ferromagnetic", "kind_of_order_is_decided_in_this_method": false, "net_moment_μB_per_formula_unit": 3.12, "dimensions_of_bonding": 3, "is_polar": false, "nearest_neighbours_Å": {"Mn–Ga": 2.67, "Zn–Zn": 2.67}, "neighbours": {"Mn": "4 Ga at 2.67 Å and 8 Zn at 2.72 Å [cuboctahedron]", "Zn": "4 Zn at 2.67 Å, 4 Mn at 2.72 Å and 4 Ga at 2.72 Å [cuboctahedron]", "Ga": "4 Mn at 2.67 Å and 8 Zn at 2.72 Å [cuboctahedron]"}, "shortest_distances_of_other_pairs_Å": {"Mn–Mn": 3.78, "Ga–Ga": 3.78}, "lowest_mixture_of_other_formulas": [{"formula": "Mn2Zn5Ga", "space_group": "Pbam", "share_of_atoms": 0.8, "formation_energy_eV_per_atom": -0.118, "structure_is_from": "Alexandria"}, {"formula": "MnGa4", "space_group": "Im-3m", "share_of_atoms": 0.167, "formation_energy_eV_per_atom": -0.14, "structure_is_from": "the Materials Project"}, {"formula": "MnGa", "space_group": "P4/mmm", "share_of_atoms": 0.033, "formation_energy_eV_per_atom": -0.236, "structure_is_from": "the Materials Project"}], "energy_above_that_mixture_meV_per_atom": -2}, "structure": {"cell": {"a": 3.781, "c": 3.911}, "sites": [["Mn", "1a", 0, 0, 0], ["Zn", "2e", 0, 0.5, 0.5], ["Ga", "1c", 0.5, 0.5, 0]], "relaxed_in": "r²SCAN", "before_relaxation": {"source": "a calculated one from the Alexandria database", "space_group": "P4/mmm", "cell": {"a": 3.788, "c": 3.918}, "sites": [["Mn", "1a", 0, 0, 0], ["Zn", "2e", 0, 0.5, 0.5], ["Ga", "1c", 0.5, 0.5, 0]]}}, "notes_on_the_results": {"notes": ["The relaxed crystal is itself among the listed phases, one from Alexandria.", "The magnetic order is undecided, since the lowest states are too close to rank with confidence."]}, "run_times": {"relaxation_and_ground_state": ["The learned potential PET-OMat, first guess at the structure, which DFT may not use (4 atoms): 12 s on 4 vCPUs (AMD EPYC).", "r²SCAN single point, 10 runs (spin-polarised): from 6 s (4 atoms, 150 k-points) to 18 s (8 atoms, 9×9×9 k-mesh) on 4 vCPUs (AMD EPYC), summing to 1.7 min.", "r²SCAN single point, 2 runs (16 atoms, spin-polarised): 7 s (243 k-points, light settings) and 21 s (972 k-points) on 16 vCPUs (AMD EPYC).", "r²SCAN relaxation (4 atoms, 686 k-points, spin-polarised, 5 steps): 14 s on 4 vCPUs (AMD EPYC).", "r²SCAN relaxation, 6 runs (spin-polarised): from 9 s (8 atoms, 7×7×7 k-mesh, 5 steps) to 26 s (4 atoms, 3,888 k-points, 4 steps) on 16 vCPUs (AMD EPYC), summing to 88 s.", "r²SCAN single point with band energies (4 atoms, 3,888 k-points, bands at 322 k-points, spin-polarised): 13 s on 16 vCPUs (AMD EPYC).", "Together these used 43 vCPU-minutes."]}}